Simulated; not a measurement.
{"film": "amorphous In–Ga oxide (In:Ga = 1:1)", "defect": "one or two trapped holes", "series": "Trapped holes in amorphous In–Ga oxide (In:Ga = 1:1), from site to site", "method": "Plane-wave PAW DFT in our DFT code, at the one k-point (¼, ¼, ¼) and at the film's own fixed lattice. r²SCAN found the structures, with the middle of a smooth cutoff at 330 eV in the searches and then at 540 eV. HSE06, DD-PBE0 and HISS are single points at those structures, at 510 eV. DD-PBE0 has 1/ε∞ = 0.275 of exact exchange, by the film's calculated ε∞, and HISS is a double range-separated hybrid. An even number of electrons was relaxed without spin, and then tested for a lower magnetic state in r²SCAN, but not in the hybrids. \"HSE06, relaxed\" is no single point, but has each structure converged again in HSE06. At each charge DFT relaxed starting structures about the site. Where a first round of those gave a form of the wanted sort, with an even number of electrons, a learned potential proposed more. The lowest form of that sort was taken, which needn't be the lowest in the cell. Where hops were searched, it then settled, step by step, into any lower minimum that it reaches with its charge kept, either over less than 0.2 eV or, if that minimum is no hop away, by a way no higher than its lowest hop. The film wasn't annealed about it. No atom comes or goes, and charge 0 is the perfect film. At +2 two O are bonded, as a peroxide. The first starts lay within about 3.5 Å of the chosen O, and were followed wherever they relaxed to. At +1 one hole is trapped, within 4.2 Å of the chosen O, and may lie on other atoms. A single hole counts as trapped if two atoms have at least 0.45 of its spin in r²SCAN, by Hirshfeld's moments. r²SCAN tends to spread a hole, and to distort the film too little about it. It may find none where a hybrid would, and the hybrids' single points may bind one too weakly. That, or a missed form, would make the correlation energy U too low. So a hole was also relaxed in HSE06 directly, with the metals pushed back from one O near the defect, and the spin set there. It began from r²SCAN's lowest minimum, or from the form with no hole, and r²SCAN's starts may include its result. In \"HSE06, relaxed\", levels and comparisons between sites take the lower of the two forms, unless that hole went over 4.2 Å away. Where it's over 0.1 eV the lower, those comparisons leave out the other methods' values that involve this charge, as a film's means always do. They leave out those values in every method where HSE06's hole didn't stay at the defect, and r²SCAN's lies over 0.2 eV above one that spread or went elsewhere. A formation energy has the Fermi level at the same method's conduction edge and has Kumagai and Oba's correction for a charge's images. A level (q/q′) is the Fermi level at which those charges' lowest forms tie. Unless they say otherwise, levels are counted from the same method's conduction edge in the perfect cell, with its atoms at rest, so a positive one is in the band. The valence edge is that cell's highest filled level, and a level under it means that the holes would rather be in the band. Two charges' forms may lie at different places, and what is calculated from both then includes the energy of that move. The edges are from a 2×2×2 mesh through Γ. Electrons that spread over more than a quarter of the atoms are the band's, and give no value. Atoms' charges and spins, lengths and harmonic wavenumbers are r²SCAN's, the last with all but the defect's own atoms held. A free energy adds the ideal gases, those atoms' modes and an O₂'s spin states, less the chosen O's three modes for each O of the film that those atoms include or replace, and no other change in the film's vibrations or edges. To see whether the glass itself had relaxed, each of r²SCAN's forms was undone and relaxed, which can miss a gain. A form one hop away wasn't, and may include one. It's the end of a hop that was recorded, and others may end lower. In, Ga and Zn count as bonded to O, F or N within 2.65, 2.35 and 2.5 Å, and to Cl within 0.35 more. Two anions are bonded within 2.1 Å, or 2.3 with Cl. A metal's count of O leaves out an added O₂. Its bond to O is broken or made if it passes that length by 0.15 Å on both sides. Coordinates are in Å from the middle of the defect's anions, or from the O that has most of a lone hole, as are a form's distances to the chosen site and to other forms. The film's change leaves out any atom that is added or taken out, with its bonds.", "film's_making": "The film is modelled by 8 cubic, periodic and stoichiometric cells of 180 atoms, with no surface and no hydrogen of their own. A learned potential cooled each from a melt, at 10 K/ps from 1,900 to 700 K, at no pressure. r²SCAN relaxed the cells to zero pressure, though a cube keeps a shear stress of about 1 GPa, and aged them: it put a vacancy (neutral, and +2) or a proton at each O, or a hydride beside each metal atom, relaxed, undid that and relaxed again, and kept any form that was over 0.04 eV lower with no O–O or metal–metal bond. A wider search can still find lower ones. A sputtered or ALD film isn't made so, and its structure may differ.", "known_errors": "At 30 sites of ten such defects in three compositions, r²SCAN's search was repeated with up to twice the starts and other random shakes. Of their 55 forms, 51 kept their energy within 0.05 eV. The other four differed by 0.3 to 0.5 eV (20 to 35% of r²SCAN's mean gap), two each way, so a search can miss a lower form. In cells four times as large, relaxed again in r²SCAN at the lower cutoff and with no new search, 55 formation energies moved by 0.13 eV, and 39 levels by 0.12 (root mean squares; both about 9% of that gap). Those of charged added O, of two holes and of two trapped electrons moved by up to 0.5. One lone hole spread further there. At the same structures, 16 r²SCAN levels differed in VASP by 0.04 eV, and 47 formation energies by 0.08 (root mean squares; 3 and 6% of that gap). From each method's conduction edge, 27 two-electron levels of added O, and of N, F or Cl in an O's place, lay on average 0.60 eV higher in r²SCAN than in the RPA with G₀W₀'s edge, and 0.42 higher in HSE06 (20 and 14% of G₀W₀'s gap). DD-PBE0's and HISS's differed from the RPA's by 2 and 4% of it (root mean squares).", "lab_check": "No energy or level of this defect in an amorphous film was compared with a measurement, so those and their trends with composition are unchecked. We found no sound measured energy of a peroxide of In, Ga or Zn. In crystals, the enthalpies of making Li₂O₂, SrO₂ and BaO₂ from their metals' oxides and O₂ were compared with measured ones, at 298 K and with r²SCAN's harmonic modes. HSE06's were too high by 0.29 eV for each added O (a root mean square; 49% of their size), which misses our bar of 0.2 eV, DD-PBE0's by 49%, HISS's by 41% and r²SCAN's by 27%. HSE06's changes between metals were off by 17% of the measured changes, within our bar of 50%. In crystalline β-Ga₂O₃ a spin resonance is put down to a hole that traps itself on one O, though that is disputed. r²SCAN's search found none there, which is a miss. HSE06's direct relaxation was added after that, and so doesn't count, but traps one, with its level 0.14 eV (3% of the gap) over the valence edge. HSE06's gap of amorphous InGaZnO₄ is 21% under measured ones, and DD-PBE0's and HISS's are 8 to 9% over.", "cell": {"atoms": "In36 Ga36 O108", "side_Å": 13.21, "film's_density_g/cm³": 6.02}, "site": "cell 2, site 151, an O that was chosen for having the largest share of its cell's highest filled level in r²SCAN", "that_O_in_the_perfect_film": {"its_metals_(and_how_many_O_each_has)": "Ga at 1.85 Å (5 O), In at 2.02 Å (6 O), In at 2.22 Å (6 O)", "Bader_charge_e": -1.27, "electron's_potential_energy_over_the_mean_at_O_eV": 0.92, "atoms_within_3.5_Å_of_it_xyz": "O 0.00 0.00 0.00; Ga -1.69 -0.51 -0.55; In 0.88 -1.18 1.39; In 1.16 -0.94 -1.64; O -0.99 -0.51 -2.39; O 2.67 -0.48 -0.11; O -2.54 0.79 0.61; O 0.84 -2.67 -0.27; O -0.80 2.55 -1.32; O 1.56 0.93 -2.51; O -2.06 -2.32 -0.28; Ga -1.88 2.51 0.16; O 1.68 2.49 1.48; O -0.55 -2.33 2.40; In 3.01 1.57 -0.02; O 1.52 0.02 3.11"}, "cell's_gap_eV": {"r²SCAN": 1.57, "HSE06": 2.59, "DD-PBE0": 3.52, "HISS": 3.54, "HSE06, relaxed": 2.65}, "calculated_static_permittivity_in_the_correction": 12.9, "charges": [{"charge": "+2", "starting_structures": "49, of which 2 shared their charge with a band, or had no bond to hold it", "it_is": "a peroxide ion", "bonds": ["O–O at 1.472 Å"], "its_anions": [{"atom": "O", "its_metals_(and_how_many_O_each_has)": "Ga at 1.88 Å (4 O)", "Bader_charge_e": -0.64}, {"atom": "O", "its_metals_(and_how_many_O_each_has)": "Ga at 1.88 Å (5 O), In at 2.16 Å (6 O)", "Bader_charge_e": -0.74}], "from_the_chosen_site_Å": 1.49, "film's_change": {"furthest_move": "O by 1.02 Å", "move_over_0.5_Å": "3 O and 1 Ga", "bonds_broken": "2 In–O and 2 Ga–O"}, "atoms_within_3.5_Å_xyz": "O -0.48 0.41 0.39; O 0.48 -0.41 -0.39; Ga -0.54 2.05 -0.54; Ga -0.43 -1.56 -1.56; In 1.98 -1.62 0.59; O 0.46 2.05 -2.05; O -2.20 -0.97 -1.77; O 0.53 -2.87 1.46; O 1.52 -2.72 -1.31; O -0.19 3.37 0.69; O 0.23 -1.16 -3.24; O -2.26 2.40 -1.08", "its_own_atoms'_wavenumbers_cm⁻¹": [910, 546, 500, 373, 230, 174], "formation_energy_eV": {"r²SCAN": 2.6, "HSE06": 2.71, "DD-PBE0": 3.5, "HISS": 3.4, "HSE06, relaxed": 2.82}, "of_which_the_images'_correction_in_r²SCAN_eV": 0.43}, {"charge": "+1", "starting_structures": "11", "atoms_with_at_least_0.1_of_the_hole's_spin": [{"atom": "O", "its_metals_(and_how_many_O_each_has)": "Ga at 1.89 Å (5 O), In at 2.07 Å (6 O)", "Bader_charge_e": -0.94, "spin": 0.55}, {"atom": "O", "its_metals_(and_how_many_O_each_has)": "Ga at 1.89 Å (4 O), Ga at 1.96 Å (5 O), In at 2.41 Å (5 O)", "Bader_charge_e": -1.15, "spin": 0.3, "from_the_first_Å": 2.33}], "from_the_chosen_site_Å": 0.33, "film's_change": {"furthest_move": "O by 0.33 Å"}, "atoms_within_3.5_Å_xyz": "O 0.00 0.00 0.00; Ga -1.53 -0.76 -0.81; In 1.04 -1.35 1.18; O -2.21 0.61 0.41; In 1.44 -1.15 -2.02; O -0.75 -0.69 -2.56; O 2.73 -0.62 -0.31; O 0.88 -2.66 -0.60; Ga -1.65 2.36 -0.07; O -0.59 2.41 -1.55; O -1.92 -2.54 -0.49; O 1.87 2.32 1.26; O 1.75 0.78 -2.70; O -0.38 -2.51 2.16; O 1.69 -0.15 2.88", "formation_energy_eV": {"r²SCAN": 1.63, "HSE06": 1.98, "DD-PBE0": 2.4, "HISS": 2.5, "HSE06, relaxed": 1.99}, "of_which_the_images'_correction_in_r²SCAN_eV": 0.11, "the_hole_as_it_relaxed_in_HSE06_directly,_with_that_method's_lengths_and_spins": {"atoms_with_at_least_0.1_of_the_hole's_spin": [{"atom": "O", "its_metals_(and_how_many_O_each_has)": "Ga at 1.89 Å (5 O), In at 2.07 Å (6 O)", "spin": 0.61}, {"atom": "O", "its_metals_(and_how_many_O_each_has)": "Ga at 1.88 Å (4 O), Ga at 1.94 Å (5 O), In at 2.44 Å (5 O)", "spin": 0.29, "from_the_first_Å": 2.28}], "from_the_chosen_site_Å": 0.37, "from_the_other_charges'_forms_Å": {"+2": 1.2}, "film's_change": {"furthest_move": "O by 0.55 Å", "move_over_0.5_Å": "2 O", "bonds_broken": "2 In–O", "bonds_made": "1 In–O"}, "formation_energy_eV": {"HSE06, relaxed": 1.99}}}], "between_the_charges'_forms_in_r²SCAN_Å": {"+2 and +1": 1.2}, "levels_from_the_conduction_edge_eV": {"(+2/0)": {"r²SCAN": -1.3, "HSE06": -1.36, "DD-PBE0": -1.75, "HISS": -1.7, "HSE06, relaxed": -1.41}, "(+2/+1)": {"r²SCAN": -0.98, "HSE06": -0.73, "DD-PBE0": -1.09, "HISS": -0.9, "HSE06, relaxed": -0.83}, "(+1/0)": {"r²SCAN": -1.63, "HSE06": -1.98, "DD-PBE0": -2.4, "HISS": -2.5, "HSE06, relaxed": -1.99}}, "those_levels_over_the_valence_edge_eV": {"(+2/0)": {"r²SCAN": 0.27, "HSE06": 1.23, "DD-PBE0": 1.78, "HISS": 1.84, "HSE06, relaxed": 1.24}, "(+2/+1)": {"r²SCAN": 0.59, "HSE06": 1.85, "DD-PBE0": 2.43, "HISS": 2.64, "HSE06, relaxed": 1.82}, "(+1/0)": {"r²SCAN": -0.06, "HSE06": 0.61, "DD-PBE0": 1.12, "HISS": 1.04, "HSE06, relaxed": 0.66}}, "correlation_energy_U,_the_second_electron's_level_less_the_first's_eV": {"r²SCAN": -0.65, "HSE06": -1.25, "DD-PBE0": -1.31, "HISS": -1.6, "HSE06, relaxed": -1.16}, "notes": ["In r²SCAN the level (+1/0) is under the valence edge, so that charge's holes would rather be in the band."], "note_on_the_runs": "A run of rough relaxations has up to four, with the time of all and the steps of the longest.", "run_times": ["rough r²SCAN relaxations of a search, in our DFT code, 32 runs (180 atoms): 173 to 1,896 s each on 4 vCPUs (AMD EPYC, Intel Xeon).", "relaxations with a learned potential, and not DFT (180 atoms): 8 s on one shared H100.", "r²SCAN relaxation and single point, in our DFT code, 3 runs (180 atoms): 189 to 446 s each on 8 vCPUs (AMD EPYC, Intel Xeon).", "single points in HSE06, DD-PBE0, HISS, with the search for lower states, in our DFT code, 2 runs (180 atoms): 63 to 134 s each on one H100.", "HSE06 relaxation and single point, in our DFT code, 3 runs (180 atoms): 23 to 66 s each on one H100.", "r²SCAN force constants by finite differences, in our DFT code, 2 runs (180 atoms): 473 to 496 s each on 8 vCPUs (AMD EPYC, Intel Xeon).", "rough r²SCAN relaxations of a search, in our DFT code (180 atoms): 43 s on 8 vCPUs (AMD EPYC).", "single points in HSE06, DD-PBE0, HISS, with the search for lower states, in our DFT code (180 atoms): 56 s on one H200.", "HSE06 relaxation and single point, in our DFT code (180 atoms): 21 s on one H200.", "single points in r²SCAN, HSE06, DD-PBE0, HISS, with the search for lower states, in our DFT code (180 atoms): 158 s on one H200.", "single points in HSE06, with the search for lower states, in our DFT code (180 atoms): 37 s on one H200."]}